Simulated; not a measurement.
{"step": "CH3NHC* → CH2NHC* + H*", "face": "Ir(111)", "about": "Part of a network of reactions for the thermal atomic layer deposition of Ir on itself. The slab was cut from the crystal at rev-vdW-DF2's lattice (a = 3.859 Å), and is 11.1 Å thick, with its lowest 67% of atoms held. In rev-vdW-DF2's tests of this slab with Cl, CO and an adatom, a finer k-mesh than the energies' moved an energy of adsorption by up to 0.02 eV (1.0%), a wider cell (where the site was the same) by 0.05 eV (2.3%), and more held layers by 0.06 eV (2.9%), where the percentages are of those energies' mean size.", "method": "Plane-wave PAW DFT in our DFT code. rev-vdW-DF2 made the structures and vibrations, from starts that learned potentials proposed, and r²SCAN+rVV10, optB88-vdW and RPBE are single points on those structures. optB88-vdW is close kin to rev-vdW-DF2, so their agreement shows little, and RPBE has no dispersion, so it binds large fragments too weakly. A star marks what is adsorbed. Each fragment is alone in its cell on a clean face, where a film that grows is crowded and rough. Energies are electronic, with no zero-point energy unless they say so. The slab is Ir96, with its lowest 64 atoms held, in a cell of 1.03 nm² by 30 Å, with a dipole correction. Its k-mesh is 2×2 shifted for structures and 3×3 shifted for energies, which are extrapolated from a Gaussian smearing of 0.2 eV. Each energy had a search for lower electronic states. rev-vdW-DF2's also tested for a magnet, and the other methods have spin only where it found one. Wavenumbers are with the slab held still, so by the reduced mass the stretch of a bond to one of its atoms is too low, by up to about half where that atom is much the lighter. Reactants and products are each at their lowest found, and apart, from runs that aren't among those timed here. Atoms count as bonded within 1.22 times the sum of their covalent radii plus 0.1 Å, and hollows of different stacking aren't told apart.", "search": "The learned potential PET-MAD began 18 scans and 40 guesses with the bonds half made, and refined the lowest, which it also tried at 24 other places. Another learned potential climbed from 32 copies of the lowest tops. DFT tried 3 of the lowest paths, and a lower one may exist. Moves between sites and conformers are taken to be faster than the step. One calculator jumped between all these structures, which is the likely cause of any warning on its trajectory's energy.", "known_errors": ["Against 15 barriers of small molecules on Ru, Rh, Ir and NiAl, derived from measurements (three are those of functionals that match molecular beams, one of them RPBE), the mean absolute error was 0.41 eV (46% of the mean size) in rev-vdW-DF2, 0.50 (55%) in r²SCAN+rVV10, 0.35 (39%) in optB88-vdW and 0.16 (18%) in RPBE. On average rev-vdW-DF2 put the 7 from the gas 0.56 eV (77%) too low, the 5 splittings on the surface 0.29 eV (31%) too low and the 3 recombinations 0.28 eV (22%) too high. In rev-vdW-DF2, 29 differences between them of over 0.2 eV (0.87 on average) were 58% off, and 86% had the right sign. So rev-vdW-DF2 missed our pass mark (0.2 eV and 25%, with differences under 50% off and 85% right in sign). RPBE met it. Trends between faces are barely tested. No measured case had a halogen, a precursor or a large ligand, or was on Mo or a silicide.", "A random 162 steps were searched again on PET-MAD alone, about three times as hard and from another seed. In rev-vdW-DF2 its top was over 0.1 eV lower (about 14% of a typical barrier) in 24, and that much higher in 11. Only 10 of the lower ones were converged saddles that lead to the products, and those were at most 0.5 eV lower.", "As a test of the program alone, VASP made r²SCAN+rVV10 single points on the same structures for 1099 steps of smaller fragments without spin. Its barriers differed from our DFT code's by a mean 0.004 eV (0.6% of their mean size), and by at most 0.03."], "outcome": "The top is a saddle that was converged on DFT's forces, with a negative curvature along its mode. DFT relaxations from its two sides gave the structures before and after it. Those could stop at 0.05 eV/Å, so either may be a shelf and no true minimum.", "top_above_the_reactants_eV": {"rev-vdW-DF2": 0.96, "r²SCAN+rVV10": 0.98, "optB88-vdW": 1.02, "RPBE": 1.18, "range": "0.22 eV, 21% of their mean size (0.06 eV without RPBE)"}, "reaction_energy_eV": {"rev-vdW-DF2": 0.36, "r²SCAN+rVV10": 0.2, "optB88-vdW": 0.46, "RPBE": 0.74, "range": "0.54 eV, 123% of their mean size (0.26 eV without RPBE)", "signs": "agree"}, "rates": {"about": "By transition-state theory, at kT/h over the highest in free energy of the top and the two sides, with no tunnelling, diffusion or count of equivalent paths. Where two fragments meet, a constant is per site, and is to be multiplied by both coverages. The adsorbate's atoms vibrate harmonically on a rigid slab, with imaginary modes and those under 50 cm⁻¹ raised to that, which understates the entropy of what is loosely bound.", "°C": [200, 300, 400], "forward": {"rev-vdW-DF2_zero_point_change_to_the_top_eV": -0.13, "rev-vdW-DF2_prefactor_over_the_top_at_300_°C_per_s": "1.8e+11", "log10_rate_constant_per_s": {"rev-vdW-DF2": [2.4, 4.0, 5.1], "r²SCAN+rVV10": [2.2, 3.8, 4.9], "optB88-vdW": [1.9, 3.5, 4.6], "RPBE": [0.1, 2.0, 3.4], "range": [2.3, 2.0, 1.7], "range_without_RPBE": [0.5, 0.5, 0.5]}}, "backward": {"rev-vdW-DF2_zero_point_change_to_the_top_eV": -0.04, "rev-vdW-DF2_prefactor_over_the_top_at_300_°C_per_s": "1.2e+13", "log10_rate_constant_per_s": {"rev-vdW-DF2": [7.1, 8.2, 8.9], "r²SCAN+rVV10": [5.2, 6.6, 7.6], "optB88-vdW": [7.6, 8.6, 9.3], "RPBE": [8.7, 9.5, 10.1], "range": [3.5, 2.9, 2.5], "range_without_RPBE": [2.4, 2.0, 1.7]}}}, "in_rev-vdW-DF2": {"apart": {"CH3NHC*": "C to 3 Ir", "CH2NHC*": "C to 3 Ir; N to 1 Ir; C to 1 Ir", "H*": "H to 1 Ir"}, "along_the_path": {"before": {"eV_against_the_top_on_the_structures_mesh": -0.97, "parting_C4–H6_Å": 1.1, "bonded": "C to 3 Ir"}, "top": {"eV_against_the_top_on_the_structures_mesh": 0.0, "parting_C4–H6_Å": 1.79, "bonded": "C to 3 Ir; H to 1 Ir"}, "after": {"eV_against_the_top_on_the_structures_mesh": -0.31, "parting_C4–H6_Å": 3.35, "bonded": "C to 3 Ir; H to 1 Ir"}}, "at_the_top": {"bonds_to_the_slab_Å": {"C1–Ir(s)": [1.99, 2.04, 2.06], "H6–Ir(s)": [1.7]}, "own_bonds_Å": {"C1–N2": 1.41, "N2–H3": 1.02, "N2–C4": 1.34, "C4–H5": 1.09, "C4–H7": 1.09}, "bader_charge_e": -0.1, "bader_charges_e": {"C1": -0.0, "N2": -1.12, "H3": 0.42, "C4": 0.48, "H5": 0.12, "H6": -0.08, "H7": 0.08}, "work_function_eV": {"clean": 5.75, "with_it": 4.57}, "d_band_centre_of_the_bonded_atoms_when_clean_eV": -2.13, "largest_move_of_a_slab_atom_Å": 0.13, "wavenumbers_cm-1": "534i 131 205 284 338 433 488 619 639 694 785 900 1034 1156 1241 1389 1415 1484 3052 3175 3395", "structure_Å": "C1 0.00 0.00 1.26; N2 -0.23 -0.45 2.57; H3 -1.11 -0.15 2.99; C4 0.35 -1.57 3.02; H5 1.38 -1.77 2.71; H6 -0.10 -2.77 1.77; H7 -0.05 -2.01 3.94; Ir(s) -1.48 -0.70 0.01; Ir(s) 1.40 -0.71 0.04; Ir(s) -0.05 1.70 0.13; Ir(s) -0.04 -3.07 0.10"}}, "run_times": ["a search for a fragment's poses with the learned potential PET-MAD (103 atoms): 564 s on 16 vCPUs (AMD EPYC).", "a search for a step's saddles with the learned potential PET-MAD (103 atoms): 1,223 s on 16 vCPUs (AMD EPYC).", "rev-vdW-DF2 search for a saddle and its ends in our DFT code, with the learned potential PET-MAD choosing the steps (103 atoms): 2,725 s on 16 vCPUs (Intel Xeon).", "rev-vdW-DF2 relaxation of a slab in our DFT code (96 atoms): 58 s on 16 vCPUs (AMD EPYC).", "rev-vdW-DF2 single point on a slab in our DFT code, with a search for lower electronic states, 3 runs (96 to 103 atoms): 37 to 784 s each on 16 vCPUs (AMD EPYC).", "r²SCAN+rVV10 single point on a slab in our DFT code, with a search for lower electronic states, 2 runs (96 to 103 atoms): 276 to 337 s each on 16 vCPUs (AMD EPYC).", "optB88-vdW single point on a slab in our DFT code, with a search for lower electronic states, 2 runs (96 to 103 atoms): 70 to 82 s each on 16 vCPUs (AMD EPYC).", "RPBE single point on a slab in our DFT code, with a search for lower electronic states, 2 runs (96 to 103 atoms): 52 to 103 s each on 16 vCPUs (AMD EPYC, Intel Xeon).", "searches for saddles and their ends with a learned potential, and not DFT (103 atoms): 7 s on one shared H100.", "rev-vdW-DF2 force constants of an adsorbate by finite differences in our DFT code, 2 runs (103 atoms): 670 to 1,630 s each on 16 vCPUs (AMD EPYC, Intel Xeon)."]}